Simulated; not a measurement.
{"material": "amorphous La₃₂Lu₃₀Al₂₀Hf₁₈ oxide", "family": "amorphous high-κ oxides", "design": {"base": "La", "second": "Hf", "second_percent": 18, "third": "Al", "third_percent": 20, "fourth": "Lu", "fourth_percent": 30, "nitrogen": 0}, "nominal_atomic_percent": {"Al": 7.72, "Hf": 6.95, "La": 12.36, "Lu": 11.58, "O": 61.39}, "method": "One cell of this glass, which learned potentials quenched from the melt and DFT then relaxed. One cell's values scatter about the glass's. Springs kept the hot anions from pairing. So fast a quench leaves more disorder than a real glass has, and the composition may really crystallise or unmix. VASP then calculated the cells in r²SCAN+rVV10 at one k-point, without spin. A cell counts as relaxed if no force is over 0.15 eV/Å. A learned potential proposes how the ions follow a strain or a field, and directions in which it slides are pinned. That can leave one cell's modulus a fifth too high. The moduli are Voigt's averages, an upper bound. Neighbours are counted within 1.32 times the cation's usual distance to its three nearest anions, and their means are over the cations. The mean bond length averages each kind of bond's median. The formation energy is from the elements' crystals and molecules, whose runs had their own cutoff and k-meshes, with no correction. The electrons' responses are plain r²SCAN's. The spectrum is of independent electrons on a finer mesh, with the empty bands raised by HSE06's shift. Tauc's line is fitted where α is 30,000 to 200,000 per cm, and no gap is given where it ends well below the cells' lowest transitions. The index is at 633 nm, from ε∞ in a finite field, with that spectrum's dispersion.", "check_against_measurements": {"summary": "Against measurements on dense films and bulk glasses of oxides and oxynitrides, this method's mean error, and its root-mean-square error in a change, were: density 1% low and 5% (45 cases); Young's modulus 18% low and 21% (29 cases); index 1% high and 3% (34 cases); dielectric constant κ 3% low and 37% (76 cases); Tauc gap 13% low and 23% (31 cases, and 1 with no value). Over amorphous materials of all sorts, they were 1% high and 2% for 50 bond lengths, and 1% high and 13% for 53 coordination numbers. No formation energy or thermal conductivity was compared.", "properties": {"density": {"bar": "met", "least_change_taken_as_resolved": "12%"}, "Young's modulus": {"bar": "missed, with an error in a change of 21% (23% among films), against a bar of 11% and 64% for predicting no change", "least_change_taken_as_resolved": "26%"}, "refractive index": {"bar": "missed, with an error in a change of 4.1% among films, against a bar of 3.5% and 19% for predicting no change", "least_change_taken_as_resolved": "7%"}, "dielectric constant κ": {"bar": "missed, with an error in a change of 37% (45% among films), against a bar of 15% and 90% for predicting no change", "least_change_taken_as_resolved": "57%"}, "Tauc gap": {"bar": "missed, with an error in a change of 23%, against a bar of 9% and 39% for predicting no change", "least_change_taken_as_resolved": "26%"}, "mean bond length": {"bar": "missed, with an error in a change of 2.7% among films, against a bar of 2% and 22% for predicting no change", "least_change_taken_as_resolved": "4%"}, "mean coordination number": {"bar": "missed, with an error in a change of 13% (15% among films), against a bar of 10% and 69% for predicting no change", "least_change_taken_as_resolved": "17%"}}}, "known_limit": "In the comparison with measurements, five of nine films with much La or Zr had a calculated κ of 1.6 to 1.8 times the measured one, though two of LaLuO₃ had a third too little. So a rise in κ that comes from adding either may not be real.", "atoms_in_the_cell": {"Al": 8, "Hf": 7, "La": 12, "Lu": 12, "O": 62}, "density_g_per_cm3": 7.203, "youngs_modulus_gpa": 116.784, "mean_coordination": 5.923, "mean_bond_length_angstrom": 2.232, "formation_energy_ev_per_atom": -3.64, "static_dielectric_constant": 17.434, "refractive_index": 1.97, "tauc_gap_ev": 5.537, "bulk_modulus_gpa": 102.944, "shear_modulus_gpa": 44.543, "electronic_dielectric_constant": 3.778, "hse06_gap_between_levels_at_gamma_ev": 5.106, "failures": [], "structure_from_the_learned_potential": {"cubic_cell_side_angstrom": 11.313, "positions_angstrom": {"Al": [[5.991, 5.996, 10.86], [5.448, 4.409, 8.481], [5.672, 6.009, 3.175], [2.095, 1.972, 9.397], [8.588, 5.746, 8.012], [4.488, 8.638, 9.593], [5.864, 3.481, 3.823], [6.733, 2.108, 6.634]], "Hf": [[2.487, 10.325, 7.949], [5.977, 10.551, 6.07], [3.531, 7.417, 1.577], [8.753, 3.356, 1.911], [9.857, 5.892, 10.862], [2.524, 4.332, 3.355], [0.135, 9.811, 5.079]], "La": [[2.473, 6.119, 9.207], [2.897, 3.294, 6.594], [7.694, 2.716, 9.705], [3.123, 7.719, 5.598], [11.265, 6.718, 2.836], [0.8, 3.652, 0.54], [2.068, 10.459, 0.186], [10.717, 2.885, 8.048], [8.418, 4.427, 5.344], [0.01, 1.894, 4.259], [4.734, 2.515, 0.651], [3.444, 0.238, 3.439]], "Lu": [[10.843, 8.422, 8.459], [7.956, 6.695, 1.773], [8.985, 11.063, 7.514], [10.219, 0.713, 11.167], [6.727, 10.526, 0.306], [0.277, 5.76, 5.974], [7.247, 0.664, 3.268], [8.519, 8.158, 5.268], [5.915, 8.991, 3.177], [9.518, 9.531, 1.758], [7.44, 8.331, 8.701], [5.114, 0.535, 8.999]], "O": [[9.907, 4.941, 7.215], [3.533, 8.311, 8.056], [7.377, 3.003, 0.661], [6.274, 3.525, 5.511], [1.039, 11.172, 3.832], [0.996, 9.735, 9.156], [1.837, 9.684, 6.185], [1.985, 1.052, 7.898], [9.858, 6.177, 4.629], [7.2, 4.773, 8.422], [0.904, 6.792, 7.715], [9.839, 7.535, 1.019], [7.894, 6.818, 6.838], [10.162, 8.962, 6.536], [3.084, 0.824, 1.393], [3.622, 10.328, 9.732], [9.308, 6.897, 9.165], [3.692, 1.854, 9.994], [2.321, 5.293, 5.244], [0.843, 1.538, 10.562], [9.107, 9.615, 9.098], [5.254, 4.5, 10.276], [7.387, 10.007, 4.313], [10.096, 8.967, 3.697], [9.781, 4.035, 10.087], [5.586, 2.675, 7.984], [4.459, 7.305, 3.454], [5.606, 2.066, 2.898], [2.16, 6.247, 2.282], [0.543, 4.123, 3.034], [5.505, 6.399, 1.31], [11.11, 10.348, 0.681], [6.288, 1.049, 10.666], [0.479, 3.408, 6.054], [10.336, 2.282, 1.313], [0.54, 5.864, 10.863], [4.028, 5.066, 7.707], [6.035, 9.686, 9.698], [1.683, 3.636, 8.882], [4.348, 10.994, 7.156], [6.934, 0.524, 7.636], [5.717, 10.844, 2.134], [8.476, 0.057, 1.269], [7.027, 7.126, 3.75], [7.084, 4.651, 3.036], [10.482, 0.217, 5.848], [4.656, 9.654, 4.808], [7.419, 8.74, 1.44], [8.466, 2.558, 6.87], [6.308, 0.993, 5.223], [9.458, 1.151, 9.197], [3.418, 7.796, 10.893], [3.136, 9.256, 2.032], [8.713, 2.422, 3.694], [9.636, 5.11, 1.553], [0.96, 7.695, 4.774], [7.716, 5.96, 11.14], [4.602, 4.673, 3.618], [2.62, 2.514, 4.304], [5.669, 7.195, 9.62], [7.414, 9.395, 6.861], [2.881, 3.767, 1.429]]}}, "structure_relaxed_by_dft": {"cubic_cell_side_angstrom": 11.279, "positions_angstrom": {"Al": [[5.959, 5.972, 10.827], [5.423, 4.402, 8.448], [5.649, 5.982, 3.17], [2.1, 1.99, 9.369], [8.57, 5.716, 7.997], [4.448, 8.62, 9.55], [5.842, 3.464, 3.819], [6.701, 2.106, 6.608]], "Hf": [[2.477, 10.341, 7.884], [5.957, 10.522, 6.055], [3.522, 7.388, 1.585], [8.742, 3.334, 1.919], [9.835, 5.873, 10.827], [2.513, 4.308, 3.337], [0.146, 9.774, 5.061]], "La": [[2.471, 6.08, 9.201], [2.92, 3.257, 6.559], [7.68, 2.723, 9.677], [3.125, 7.682, 5.614], [11.235, 6.689, 2.834], [0.781, 3.643, 0.519], [2.093, 10.439, 0.199], [10.716, 2.829, 8.004], [8.376, 4.434, 5.346], [11.273, 1.884, 4.231], [4.73, 2.512, 0.663], [3.416, 0.215, 3.453]], "Lu": [[10.821, 8.398, 8.454], [7.93, 6.639, 1.783], [8.964, 11.019, 7.496], [10.204, 0.678, 11.114], [6.726, 10.488, 0.298], [0.282, 5.731, 5.975], [7.23, 0.664, 3.257], [8.488, 8.133, 5.247], [5.883, 8.958, 3.158], [9.498, 9.482, 1.751], [7.414, 8.277, 8.697], [5.103, 0.536, 8.973]], "O": [[9.895, 4.916, 7.215], [3.537, 8.329, 7.994], [7.354, 3.012, 0.673], [6.214, 3.529, 5.515], [0.99, 11.117, 3.771], [0.97, 9.781, 9.085], [1.88, 9.712, 6.103], [1.969, 1.11, 7.847], [9.821, 6.158, 4.623], [7.173, 4.758, 8.402], [0.934, 6.801, 7.699], [9.816, 7.495, 1.005], [7.873, 6.764, 6.805], [10.129, 8.964, 6.54], [3.063, 0.84, 1.412], [3.594, 10.312, 9.676], [9.278, 6.872, 9.138], [3.686, 1.849, 9.972], [2.328, 5.272, 5.21], [0.845, 1.527, 10.515], [9.06, 9.591, 9.135], [5.215, 4.481, 10.243], [7.362, 9.986, 4.319], [10.056, 8.93, 3.699], [9.779, 4.005, 10.074], [5.553, 2.667, 7.955], [4.437, 7.264, 3.457], [5.586, 2.055, 2.892], [2.142, 6.221, 2.275], [0.531, 4.101, 3.035], [5.48, 6.38, 1.301], [11.103, 10.264, 0.654], [6.293, 1.06, 10.636], [0.484, 3.394, 6.017], [10.311, 2.252, 1.315], [0.552, 5.881, 10.82], [4.009, 5.061, 7.664], [5.991, 9.652, 9.665], [1.68, 3.66, 8.894], [4.313, 11.034, 7.098], [6.916, 0.524, 7.601], [5.688, 10.818, 2.106], [8.473, 0.067, 1.28], [7.001, 7.092, 3.765], [7.075, 4.625, 3.034], [10.486, 0.231, 5.86], [4.638, 9.608, 4.812], [7.401, 8.701, 1.434], [8.435, 2.554, 6.845], [6.263, 1.002, 5.206], [9.426, 1.147, 9.152], [3.395, 7.803, 10.865], [3.144, 9.229, 2.056], [8.697, 2.385, 3.699], [9.631, 5.078, 1.542], [0.94, 7.686, 4.782], [7.686, 5.938, 11.088], [4.583, 4.641, 3.574], [2.631, 2.485, 4.288], [5.613, 7.157, 9.58], [7.366, 9.337, 6.858], [2.864, 3.774, 1.399]]}}, "run_times": ["melt and quench on the learned potential PET-MAD-S 1.6 (with VASP's single points, to correct its pressure), 6 runs (101 atoms): 7,446 to 23,428 s each on 4 vCPUs (AMD EPYC, Intel Xeon).", "r²SCAN+rVV10 relaxation in VASP, 6 runs (101 atoms): 1,736 to 9,022 s each on 16 vCPUs (AMD EPYC).", "r²SCAN response to a field in VASP, 4 runs (101 atoms): 2,536 to 5,132 s each on 16 vCPUs (AMD EPYC, Intel Xeon).", "r²SCAN+rVV10 force constants in VASP, 4 runs (101 atoms): 2,004 to 2,805 s each on 16 vCPUs (AMD EPYC).", "r²SCAN+rVV10 elastic constants in VASP, 5 runs (101 atoms): 2,019 to 3,668 s each on 16 vCPUs (AMD EPYC, Intel Xeon).", "HSE06 levels in VASP, 4 runs (101 atoms): 591 to 2,032 s each on 16 vCPUs (AMD EPYC, Intel Xeon).", "r²SCAN optical spectrum in VASP, 4 runs (101 atoms): 1,478 to 2,630 s each on 16 vCPUs (AMD EPYC, Intel Xeon).", "r²SCAN+rVV10 elastic constants in VASP, with no result: 3,079 s on 16 vCPUs (AMD EPYC)."]}